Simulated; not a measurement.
{"formula": "Ag2BiF6", "space_group": "C2/m", "property": "refractive index and optical absorption", "method": {"name": "r²SCAN by independent particles, moved to HSE06's gap, without excitons, local fields, phonons or spin–orbit coupling", "program": "dft", "known_error": "We have no test on magnets, and in our tests on 54 other crystals with direct gaps over 1.2 eV, it missed the refractive index measured below the gap by 3% on average."}, "notes": ["The onsets share the error of HSE06's gap. We have no test on such magnets, and in our tests on 44 magnetic insulators of 3d metals HSE06 missed the measured gap by 0.7 eV on average.", "Coordinates of k are in the reciprocal axes of the conventional cell.", "The remaining notes are on the crystal's structure and ground state.", "r²SCAN can choose the wrong magnetic order, or give one to a crystal that really has none."], "caution": "Some of these results are doubtful; see the notes after them.", "structure": {"cell": {"a": 12.197, "b": 4.108, "c": 7.295, "beta": 125.22}, "sites": [["Ag", "4i", 0.1752, 0, 0.6228], ["Bi", "2a", 0, 0, 0], ["F", "4i", 0.0265, 0, 0.7049], ["F", "4i", 0.2109, 0, 0.3397], ["F", "4i", 0.3804, 0, 0.9551]], "relaxed_in": "r²SCAN", "starting_structure": "a calculated one from the Alexandria database"}, "values": {"refractive_index_at_long_wavelengths": 2.29, "electronic_permittivity": 5.71, "refractive_index_at_589_nm": 1.46, "refractive_index_at_589_nm_by_polarisation": {"at 6° from a": 0.94, "along b": 1.67, "nearly perpendicular to the ab plane": 1.77}, "birefringence_at_long_wavelengths": 1.502, "birefringence_at_589_nm": 0.827, "abbe_number": null, "onset_of_direct_absorption_at_1_per_μm_eV": 0.82, "onset_above_band_gap_eV": 0.0, "onset_of_direct_absorption_at_10_per_μm_eV": 0.9, "direct_absorption_at_589_nm_per_μm": 4.3, "efficiency_of_an_ideal_solar_cell_0.5_μm_thick_by_direct_absorption_percent": 24.7}, "ground_state": {"method": "r²SCAN", "program": "dft", "energy_above_hull_meV_per_atom": 70, "magnetic_order": "ferromagnetic", "kind_of_order_is_decided_in_this_method": false}, "notes_on_the_results": {"notes": ["Every transition is moved up by 0.46 eV, which makes the least direct gap 0.82 eV, as in HSE06. That is also its band gap, to within 0.02 eV.", "The transition across r²SCAN's least direct gap, at the zone-boundary point k = (0.5, 0.5, −0.5), is weak: its Kane energy 2|p|²/m is 0.08 eV, as a mean over polarisations. No transition at that point up to 3.0 eV higher has a mean Kane energy of 1 eV. But absorption is strong just above that gap, so the transition across the least direct gap doesn't describe the edge.", "Some polarisation reaches 1 per μm at 0.82 eV, and at 1.31 eV all of them do, a spread of 0.49 eV. The first polarisation lies perpendicular to the bc plane and the last along b, 90° apart.", "Up to 8 eV, the mean ε₂, smoothed by 0.1 eV, has peaks of 10 at 1.0 eV and 1.3 at 3.7 eV.", "Light of 589 nm lies above the direct gap, so the index there is the real part of a complex one, which we haven't tested and which can change fast with the wavelength. The mean index rises by 0.3868 from 656 to 486 nm, for an Abbe number of 1.2, which doesn't count, since the crystal absorbs at or near those wavelengths.", "The mean indices, the absorption, its onsets and the efficiency are from n and k averaged over the three principal polarisations, whose permittivities are the eigenvalues of the complex tensor. The electronic permittivity is the mean of those eigenvalues in the static limit, and so needn't be the mean index squared. At 589 nm the three polarisations have indices of 0.97, 1.67 and 1.75, and coefficients 4πk/λ of 11, 0.40 and 1.9 per μm. The principal polarisations aren't all linear here, so their indices differ from those of linear ones, which give the birefringence. The onsets that are given for single polarisations are for linear ones, which needn't be these. Where the polarisations differ much, a real film or powder can be far from their mean, depending on its grains' size and orientation.", "Sunlight (AM1.5G) offers 53.7 mA/cm² above the band gap of 0.81 eV, of which a film 500 nm thick on a mirror, with no reflection at its front, absorbs 50.8. With only the radiative loss of a perfect absorber with that gap, a film's efficiency would be 24.7%. That is as uncertain as the absorption near the edge.", "The shift exceeds the gap that it corrects, so the strength of the absorption near the edge is uncertain. Where that absorption is strong, the index is uncertain too, even at long wavelengths. In a magnet one shift for all transitions is crude, and those within an ion's own shell, which colour many such crystals, are missing. If p, d or f levels of Bi form a band edge, spin–orbit coupling mixes them, which can brighten a weak or forbidden transition, though not one that parity forbids, and can shrink the spread between polarisations.", "The remaining notes are on the crystal's structure and ground state.", "The magnetic order is undecided, since the lowest states are too close to rank with confidence.", "The gap depends on the order: in r²SCAN and on the same k-points, another state, with opposed spins and no net moment, has a gap that is 0.11 eV wider.", "Without a U, the gap in r²SCAN of a compound with moments on an open d shell can be several times too narrow."]}, "run_times": {"this_property": ["HSE06 single point with band energies, 2 runs (9 atoms, 45 k-points, bands at 7 k-points, spin-polarised): 20 to 23 s each on 16 vCPUs (AMD EPYC).", "PBEsol+U single point, 2 runs (9 atoms, 24 k-points, spin-polarised): 4 to 6 s each on 4 vCPUs (Intel Xeon).", "PBEsol+U search for the lowest filling of the orbitals (9 atoms, 24 k-points, spin-polarised, light settings): 43 s on 4 vCPUs (Intel Xeon).", "r²SCAN single point with independent-particle optics (9 atoms, 300 k-points, 79 bands, k·p interpolation between the k-points, spin-polarised): 30 s on 16 vCPUs (AMD EPYC).", "r²SCAN single point with independent-particle optics (9 atoms, 300 k-points, 1 k-point for the optics, 12 empty bands, spin-polarised): 18 s on 16 vCPUs (AMD EPYC).", "Together these used 28 vCPU-minutes."]}}